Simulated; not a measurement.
{"formula": "V7Cr", "space_group": "I4/mmm", "property": "electric field gradients and quadrupole couplings", "method": {"name": "r²SCAN", "program": "dft", "known_error": "In our tests on 74 crystals, none a known magnet or with a U, 83 quadrupole couplings lay typically 10% from the measured ones, but small ones can be far off, and in four salts with nearly degenerate d orbitals Fe's Mössbauer splittings were mostly 1.6 to 3 times too large."}, "notes": ["The gradients are for atoms at rest. Vzz is the tensor's principal value of largest size. A coupling is the size of eQVzz/h, for the isotope's tabulated quadrupole moment Q (Stone, IAEA, INDC(NDS)-0833, 2021). A site's number counts its element's sites in the structure's order.", "The gradients are those of the magnetic state, whose order, uneven filling of the orbitals or slight distortion can give a site a gradient or an asymmetry that the structure's symmetry forbids. Where it makes a site's atoms differ, the largest is given. An NQR line leaves out the hyperfine field of that order, which would split it.", "The remaining notes are on the crystal's structure and ground state.", "r²SCAN puts the magnetic metals Cr, Fe and Co too low in energy beside many of their compounds, so one that has been made can seem unstable, most of all where that element is among its competing phases."], "caution": "Some of these results are doubtful; see the notes after them.", "values": {"sites": {"V1": {"Vzz_1e21_V_per_m2": 0.33, "asymmetry": 0.0, "Vzz_axis": "along c", "isotope": "51V", "quadrupole_coupling_size_MHz": 0.413, "highest_NQR_line_MHz": 0.089}, "V2": {"Vzz_1e21_V_per_m2": 0.06, "asymmetry": 0.0, "Vzz_axis": "along c", "isotope": "51V", "quadrupole_coupling_size_MHz": 0.081, "highest_NQR_line_MHz": 0.017}, "V3": {"Vzz_1e21_V_per_m2": -0.32, "asymmetry": 0.99, "isotope": "51V", "quadrupole_coupling_size_MHz": 0.402, "highest_NQR_line_MHz": 0.077}, "Cr": {"Vzz_1e21_V_per_m2": 0.0}}}, "structure": {"cell": {"a": 4.186, "c": 11.874}, "sites": [["V", "2a", 0, 0, 0], ["V", "4e", 0, 0, 0.2489], ["V", "8g", 0, 0.5, 0.1218], ["Cr", "2b", 0, 0, 0.5]], "relaxed_in": "r²SCAN", "starting_structure": "a calculated one from the Alexandria database"}, "ground_state": {"method": "r²SCAN", "program": "dft", "energy_above_hull_meV_per_atom": 17, "magnetic_order": "antiferromagnetic", "kind_of_order_is_decided_in_this_method": false}, "notes_on_the_results": {"notes": ["At V1, a coarser mesh of k-points changes the gradient by 7%.", "At V2, a coarser mesh of k-points changes the gradient by 41%.", "At V3, a coarser mesh of k-points changes the gradient by 8%.", "By Löwdin's projections, V1's d orbitals hold 4.05 electrons, and dxy + dx²−y² − (dxz + dyz)/2 − dz² is +0.03, with z along the axis of Vzz; V2's d orbitals hold 4.02 electrons, and dxy + dx²−y² − (dxz + dyz)/2 − dz² is −0.01, with z along the axis of Vzz; V3's d orbitals hold 4.02 electrons, and dxy + dx²−y² − (dxz + dyz)/2 − dz² is +0.05, with z along the axis of Vzz. These counts move charge from anions to cations, so they compare only between sites with like neighbours, and to about 0.03 electron. A positive imbalance makes Vzz more positive, but uneven p orbitals, which aren't counted, often outweigh it.", "At Cr, Vzz is under 0.005 in size, and is counted as zero.", "Where the asymmetry is near 1, Vzz's sign and axis say little.", "The remaining notes are on the crystal's structure and ground state.", "The magnetic order is undecided, since the lowest states are too close to rank with confidence. DFT often gives a metal weak moments that the real one lacks, so this one's may not be real."]}, "run_times": {"this_property": ["r²SCAN single point with electric field gradients, 2 runs (8 atoms, spin-polarised): 73 s (1,944 k-points) and 2.7 min (4,000 k-points) on 16 vCPUs (AMD EPYC).", "r²SCAN single point (8 atoms, 864 k-points, spin-polarised): 2.4 min on 4 vCPUs (AMD EPYC).", "Together these used 72 vCPU-minutes."]}}